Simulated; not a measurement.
{"formula": "BaCaGa4O8", "space_group": "Imm2", "property": "point defect", "of": {"defect": "Ba on Ca's site"}, "method": {"name": "r²SCAN supercell at one k-point, searched from several starting structures in PBEsol, corrected for its size, and set against HSE06's band edges", "program": "VASP 6.6.1, with our DFT code for the band edges and the permittivity, and pydefect 0.10.1 for the correction"}, "notes": ["Charges from +2 to −2 were calculated, in a supercell of 56 atoms whose images lie 9.7 Å apart. There, at one mean-value k-point, away from Γ, VASP relaxed 15 defect structures with PBEsol, and then, with r²SCAN, the best at each charge that the defect held. A relaxation stops, often at its first step in the second functional, once it is predicted to gain under 4 meV more in the first or 8 meV in the second, and that gain is counted. One that runs out of steps may have up to 50 meV left. The size correction (after Kumagai and Oba) uses a static permittivity of 10.9 to 11.9 by axis.", "An electron that might trap itself beside it wasn't sought. Only the nearest neighbours are listed, so longer bonds may be left out.", "The remaining notes are on the crystal's structure and ground state.", "The gap in r²SCAN is typically 20 to 30% too narrow, by our tests."], "caution": "Some of these results are doubtful; see the notes after them.", "values": {"stable_charges": null, "transition_levels": null, "formation_energy_with_fermi_level_at_valence_band_top_eV": null, "formation_energy_with_fermi_level_in_mid_gap_eV": null}, "structure": {"cell": {"a": 8.235, "b": 9.185, "c": 5.159}, "sites": [["Ba", "2a", 0, 0, 0], ["Ca", "2b", 0, 0.5, 0.4207], ["Ga", "8e", 0.2084, 0.3325, 0.9495], ["O", "4c", 0.1925, 0, 0.5633], ["O", "4d", 0, 0.3262, 0.0786], ["O", "8e", 0.2047, 0.3345, 0.5918]], "relaxed_in": "r²SCAN", "starting_structure": "a measured one from the Crystallography Open Database"}, "ground_state": {"method": "r²SCAN", "program": "our DFT code", "energy_above_hull_meV_per_atom": 0, "magnetic_order": "none"}, "notes_on_the_results": {"notes": ["The band edges are HSE06's, by our DFT code, 4.9 eV apart. Aligned by the mean electrostatic potential, HSE06's valence-band top lies 0.77 eV below r²SCAN's, and its conduction-band bottom 0.34 eV above r²SCAN's, whose gap is 3.81 eV with the supercell's settings. Unless it is said below, a deep level stays put while those edges move, so its depth changes by that edge's shift.", "The defect's levels aren't settled, since at a charge of +2 the whole cell rearranged. Started from the same rearrangement, the perfect supercell gains nothing that matters in PBEsol, so the rearrangement is the defect's own, and reaches too far for this cell.", "The study goes on without counting those runs of the defect, so none of the numbers below is settled. That leaves no calculated state at a charge of +2, though one there may be stable. It may lie far lower, so any formation energy below may be far too high, and any charge beyond those that were calculated is a guess. As the Fermi level rises through the gap, the defect's charge goes from +1 to 0. (+1/0) lies 1.28 eV above the valence-band top and 3.64 eV below the conduction-band bottom: its hole traps itself on a pair of O that were 3.07 Å apart. That comes from the closed shell's own orbital, counted from the band edge, which avoids the self-interaction that spreads such a carrier. This level moves with that edge, so HSE06's shift is no part of its depth. This study doesn't try the perfect crystal, which may trap a hole as deeply by itself.", "At a charge of 0, it has 8 O at 2.60 to 3.02 Å, where Ca had 8 O at 2.38 to 3.13 Å. At a charge of +1 the defect has the trapped hole. It is shared by two O, which close from 3.07 to 2.27 Å and hold 44% of its orbital each.", "Formation energy, not settled: 0.81 eV with the Fermi level in mid-gap (−0.47 eV at the valence-band top and 0.81 eV at the conduction-band bottom), under the conditions of growth that favour the defect most, with chemical potentials, counted from the elements at 0 K, of −2.60 eV for Ba and −2.79 eV for Ca, in equilibrium with solid BaGa₂O₄ (structure by analogy). Under the conditions that favour it least, it costs 0.32 eV more. Where the energy is below zero, the defect would form until it had moved the Fermi level.", "At a charge of +1 the defect can capture an electron from the conduction-band bottom, which frees 3.64 eV. Its luminescence isn't settled, since its levels aren't, so these numbers are only for information. The atoms then move, by 4.1 amu^½ Å in mass-weighted distance, and give 1.66 eV to phonons, so the emission peaks at 1.99 eV. Of that relaxation, 0.42 eV is the correction for the cell's size, mostly for the ions' polarisation beyond it. The motion and its forces are only those within the cell. By the forces that set off that motion, the phonons' mean energy is 51 meV, and so the Huang–Rhys factor is 32. That makes the band 0.69 eV wide at half its height in the cold, and 0.79 eV at 300 K. The two states' parabolas cross 0.60 eV up, which is the classical barrier to capture without light. Any error in HSE06's gap passes into these energies.", "At a charge of +2 at least one starting structure didn't settle, or rearranged the whole cell, and is left out.", "These further numbers aren't settled. A state at a charge of +2 isn't counted, since the whole cell rearranged. If it is counted, then by r²SCAN's own states, at +2 and 0, without the trapped one, the uncounted state at a charge of +2 misses being stable by 0.21 eV."], "on_the_method": {"known_error": "This sort of defect wasn't checked systematically, but donors' levels deeper than 0.1 eV were 0.4 eV from measured ones on average, and anion vacancies' 0.6 eV; formation energies were 0.5 eV off for Schottky and Frenkel pairs, nearly all in halides, and a like calculation of neutral oxygen vacancies was 0.8 eV off."}}, "run_times": {"this_property": ["Our DFT code, r²SCAN single point (14 atoms, 45 k-points): 12 s on 4 vCPUs (Intel Xeon).", "Our DFT code, HSE06 single point with band energies (14 atoms, 32 k-points, bands at 1 k-point): 92 s on 16 vCPUs (Intel Xeon).", "Our DFT code, r²SCAN single point with band energies (14 atoms, 144 k-points, bands at 4 k-points): 12 s on 4 vCPUs (AMD EPYC).", "Our DFT code, r²SCAN DFPT Γ-point phonons, permittivity and Born charges with their ground state (14 atoms, 45 k-points, further k-points of its own for the field's response): 32 s on 16 vCPUs (AMD EPYC).", "pydefect, finite-size charge corrections, 18 runs: 2 to 3 s each on 4 vCPUs (AMD EPYC), summing to 44 s.", "Its runs, timed or not, include those on the perfect crystal, and any on an element, but not those behind its hull of competing phases."]}}